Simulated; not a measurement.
{"formula": "Co3Ni2Rh2", "space_group": "C2/m", "property": "orbital make-up of the electronic states", "method": {"name": "r²SCAN, with Löwdin's projections of the states", "program": "our DFT code", "known_error": "In our tests on 61 crystals, our DFT code and VASP agreed within 0.05 eV on a centre and 1 point on a share nine times in ten, but another choice of orbitals often changes a share by 10 to 60% of itself, and typically moves a centre by 0.1 eV, or by 0.3 for an early metal's d and 0.7 for a metal's p."}, "notes": ["Our DFT code projects the states on free atoms' orbitals, made orthogonal by Löwdin's method, and our own script averages over energy, so counts and shares are approximate.", "A shell's centre is the mean energy of the middle 80% of its filled states, over all its element's atoms, and its marks are the means around their 10% and 90% points. Its count includes its share of the bonds, so a formally empty shell has one too.", "Energies are from the Fermi level, and states are counted down to −12 eV. A shell may have gaps between its marks, so its centre is a mean and needn't be a level. Weight in a distant band can pull a mark far out, and the centre too.", "Densities of states are of both spins, and are converged to about 5%, except beside narrow peaks and in dips. Those at the Fermi level are averaged over about 0.1 eV, so beside a steep edge they take in its tail.", "The rest of the states lies in shells that aren't named, such as most elements' outer s, or in no orbital, as between the atoms. Most metals' empty p shells aren't projected on, so their neighbours' counts and shares take in part of that weight.", "The remaining notes are on the crystal's structure and ground state.", "r²SCAN puts the magnetic metals Cr, Fe and Co too low in energy beside many of their compounds, so one that has been made can seem unstable, most of all where that element is among its competing phases.", "r²SCAN can give a metal moments that are too large, or that the real one lacks, and can choose the wrong order."], "caution": "The crystal's structure or ground state is in some doubt; see the notes after the results.", "structure": {"cell": {"a": 10.819, "b": 2.596, "c": 6.247, "beta": 110.01}, "sites": [["Co", "2a", 0, 0, 0], ["Co", "4i", 0.2881, 0, 0.8667], ["Ni", "4i", 0.4208, 0, 0.2714], ["Rh", "4i", 0.1371, 0, 0.4218]], "relaxed_in": "r²SCAN", "starting_structure": "a calculated one from the Alexandria database"}, "values": {"filled_shells": {"Co 3d": {"electrons_per_atom": 7.7, "centre_eV": -2.96, "lower_mark_eV": -5.1, "upper_mark_eV": -0.8}, "Ni 3d": {"electrons_per_atom": 8.8, "centre_eV": -2.34, "lower_mark_eV": -4.4, "upper_mark_eV": -0.8}, "Rh 4d": {"electrons_per_atom": 8.3, "centre_eV": -3.1, "lower_mark_eV": -5.5, "upper_mark_eV": -0.7}}, "states_at_the_fermi_level_per_eV_per_atom": 0.98, "mean_states_per_eV_per_atom_in_ranges_from_the_fermi_level": {"−1.5 to 0 eV": 1.35, "−0.3 to 0 eV": 0.96, "0 to 0.3 eV": 0.95, "0 to 1.5 eV": 1.01}, "shares_at_the_fermi_level_percent": {"Co 3d": 42, "Rh 4d": 25, "Ni 3d": 25, "the rest": 8}, "states_at_the_fermi_level_per_eV_per_atom_of_its_element": {"Co 3d": 0.96, "Ni 3d": 0.85, "Rh 4d": 0.86}}, "ground_state": {"method": "r²SCAN", "program": "our DFT code", "energy_above_hull_meV_per_atom": 55, "magnetic_order": "ferromagnetic"}, "notes_on_the_results": {"notes": ["Within 1.5 eV of the Fermi level the density of states, per eV and atom and averaged over about 0.1 eV, is highest (1.81) at −1.40 eV. Within 1.5 eV of the Fermi level it is lowest (0.36) at the upper end of that range.", "The remaining notes are on the crystal's structure and ground state.", "The ground state leaves out spin–orbit coupling, which is strong on Rh, and can change or remove the moments, and with them the order and any gap."]}, "run_times": {"this_property": ["Our DFT code, r²SCAN single point with density of states (7 atoms, 1,176 k-points, 7,436-point k-mesh for the density of states, spin-polarised): 1.7 min on 16 vCPUs (AMD EPYC)."]}}